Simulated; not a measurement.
{"what": "The passage of one Cr atom through monolayer 1H-NbS₂ with one S vacancy in the upper face.", "series": ["Metals through monolayer 1H-NbS₂ with one S vacancy in the upper face (the metal changes)", "Cr through openings in monolayer 1H-NbS₂ (the opening changes)", "Cr through sheets with one chalcogen vacancy in the upper face (the sheet changes)"], "method": "Plane-wave PAW DFT in our DFT code, with a smooth cutoff about 480 eV, Gaussian smearing of 0.1 eV, a dipole correction and a search for lower electronic states at each minimum and top. Structures, and every value that names no other method, are from rev-vdW-DF2 on a shifted 2×2 k-mesh, at its own lattice constant. The values of r²SCAN+rVV10, RPBE are single points at those structures, and not their own minima or saddles. RPBE has no dispersion. In our tests r²SCAN+rVV10 made cells of this sheet magnetic with no guest, which is probably false and makes that method's values noisy. Each value under energies includes the change that rev-vdW-DF2 gave on a shifted 4×4 k-mesh. The periodic cell is neutral, with one guest, and the sheet free-standing, with no substrate, metal film or field. Energies are static, with no zero-point or thermal terms, and with collinear spin and no spin–orbit coupling.", "search": "The learned potential PET-MAD-S 1.6 proposed the structures: it dropped the atom on up to ten spots of each face (or of one, where they're alike) and put it at 16 random places in the sheet, all within 2.5 Å of the defect's middle, and relaxed 15 ways through, of which 3 had their minima relaxed in DFT. The minima and tops given here were then relaxed in rev-vdW-DF2, with every atom free and the cell fixed, the tops by a climbing elastic band. The atom was also dropped into the widest channel in rev-vdW-DF2 itself. The path is the lowest over all those hops, which may be joined through copies by symmetry. Hops that looked far lower than the highest weren't climbed. No path was tried on which the atom stays behind in place of one of the sheet's, so a lower route may exist.", "lab_check": "The barriers are unchecked, as we found no measured one for a metal's passage through a known opening. Against related measurements, mostly on supported sheets or bulk crystals, r²SCAN+rVV10 missed two of our marks. Taking a top under the free atom's energy plus 0.3 eV as passable, it gave 4 of 5 reported outcomes (3 of them inferred with DFT's help), but not the only one that was blocked, Au at bilayer silica. For K on graphene it gave a binding 46% (0.46 eV) stronger, and a height just over 7% lower, than those on graphite, against marks of 25% and 7%. It met our marks on 6 bond lengths in graphene's holes (1.2% off on average; 4 are EXAFS fits of N-doped carbon powders) and on adatoms' sites and magnetism (5 of 6 right, but not Co's site).", "known_errors": "The search can miss a lower path or minimum. A second one, with other random starts and twice the effort, moved 5 of 58 random cases' barriers by over 0.1 eV: one down by 0.4 eV (53%), and four up by 8 to 14%. Another learned potential led DFT to a barrier over 0.1 eV lower in 2 of 27 (by 4 to 5%), and to such a deeper minimum in 1 of 28 (by 7% of its binding). Cells about twice as large moved 10 barriers by 0.05 eV on average (1.5% of their mean, but 45% of the smallest), and their binding energies by up to 7%, though the cases that depend most on the k-mesh weren't among them. In 4 cases VASP, on the same structures, differed by up to 0.02 eV in the barrier (at most 8%) and up to 0.13 eV in the binding energy (29% of that one).", "definitions": "A minimum counts if the guest has pulled none of the sheet's atoms from its place and lies within 3.3 Å of the defect's axis, or else only where no other was found. A landing is the lowest such one that an atom dropped from that side relaxed into, which can lie within the sheet, or at which the proposed paths stopped at over 2.1 Å from the middle on that side, if the way from there has the same top. A barrier is the path's top over that landing, so it leaves out the energy to get away again afterwards. The binding energy is the free atom's and the empty sheet's, less that of the deepest minimum that counts, which needn't lie on the path. A height is over the sheet's middle plane, as that lies about the atom. The solid metal is antiferromagnetic bcc Cr.", "empty_sheet": {"cell": "Nb16S31", "unstrained_lattice_constant_A": 3.332, "faces_are_alike": false, "widest_straight_channel_radius_to_the_nuclei_A": 1.91, "cell_moment_muB": {"rev-vdW-DF2": 0.0, "r²SCAN+rVV10": 0.02, "RPBE": 0.0}, "work_function_of_the_upper_face_eV": 6.08, "about": "This is the lowest form that was found from starts near the plain cut. One whose atoms have hopped to other sites could be lower.", "largest_move_as_the_opening_relaxed_A": 0.56}, "free_atom_moment_muB": {"rev-vdW-DF2": 6.0, "r²SCAN+rVV10": 6.0, "RPBE": 6.0}, "outcome": "In rev-vdW-DF2 the cell's moment is 4 μB at the upper landing and 1 at the top, so the barrier assumes that the spin changes freely on the way.", "energies": {"barrier_from_above_eV": {"rev-vdW-DF2": 2.01, "r²SCAN+rVV10": 2.72, "RPBE": 1.96}, "barrier_from_below_eV": {"rev-vdW-DF2": 2.01, "r²SCAN+rVV10": 2.72, "RPBE": 1.95}, "binding_energy_eV": {"rev-vdW-DF2": 3.55, "r²SCAN+rVV10": 3.35, "RPBE": 2.91}, "top_over_the_free_atom_eV": {"rev-vdW-DF2": -1.53, "r²SCAN+rVV10": -0.63, "RPBE": -0.96}, "deepest_minimum_over_the_solid_metal_eV": {"rev-vdW-DF2": 0.79}, "top_over_the_solid_metal_eV": {"rev-vdW-DF2": 2.8}, "deepest_minimum_over_an_adatom_on_the_perfect_sheet_eV": {"rev-vdW-DF2": 0.48, "r²SCAN+rVV10": 0.06, "RPBE": 0.37}, "top_over_an_adatom_on_the_perfect_sheet_eV": {"rev-vdW-DF2": 2.49, "r²SCAN+rVV10": 2.78, "RPBE": 2.31}}, "agreement": {"barrier_from_above": "The 3 functionals span 0.76 eV (38% of rev-vdW-DF2's value), and agree on the sign.", "binding_energy": "The 3 functionals span 0.64 eV (18% of rev-vdW-DF2's value), and agree on the sign.", "top_over_the_free_atom": "The 3 functionals span 0.90 eV (59% of rev-vdW-DF2's value), and agree on the sign."}, "rates": {"about": "log₁₀ of the passages a second of an atom at the upper landing, by Arrhenius's law with an assumed, and not calculated, attempt frequency of 10¹³ per second. It leaves out getting away on the far side, and the atom's leaving by easier ways.", "at_100_C": {"rev-vdW-DF2": -14.1, "r²SCAN+rVV10": -23.7, "RPBE": -13.5, "spread_in_decades": 10.3}, "at_400_C": {"rev-vdW-DF2": -2.0, "r²SCAN+rVV10": -7.4, "RPBE": -1.7, "spread_in_decades": 5.7}}, "landing_from_above": {"height_A": 2.09, "nearest_neighbours_A": {"S": [2.19, 2.22, 2.22], "Nb": [2.87, 2.87, 2.96]}, "guest_hirshfeld_moment_muB": 2.81, "guest_bader_charge_e": 0.9, "largest_move_of_a_sheet_atom_A": 2.01, "cell_moment_muB": {"rev-vdW-DF2": 3.76, "r²SCAN+rVV10": 4.31, "RPBE": 4.3}, "work_function_of_the_upper_face_eV": 5.65}, "landing_from_below": {"height_A": -2.14, "nearest_neighbours_A": {"S": [2.19, 2.22, 2.22], "Nb": [2.86, 2.86, 2.96]}, "guest_hirshfeld_moment_muB": 2.78, "guest_bader_charge_e": 0.9, "largest_move_of_a_sheet_atom_A": 0.16, "cell_moment_muB": {"rev-vdW-DF2": 3.44, "r²SCAN+rVV10": 4.43, "RPBE": 4.01}, "about_the_moments": "On the finer k-mesh rev-vdW-DF2 gives the cell 3.67 μB, so these moments, and the splitting of any levels, come partly from the coarser one.", "work_function_of_the_upper_face_eV": 6.04}, "top_of_the_path": {"height_A": -0.55, "nearest_neighbours_A": {"S": [2.19, 2.19, 2.23, 2.49], "Nb": [2.6, 2.79, 2.91, 3.07]}, "guest_hirshfeld_moment_muB": 0.85, "guest_bader_charge_e": 0.82, "sheet_bonds_opened": ["Nb–S from 2.38 to 3.28 Å", "Nb–S from 2.43 to 3.99 Å", "Nb–S from 2.49 to 4.43 Å", "Nb–S from 2.50 to 3.90 Å"], "sheet_bonds_made": ["Nb–S from 3.93 to 2.42 Å"], "largest_move_of_a_sheet_atom_A": 2.08, "cell_moment_muB": {"rev-vdW-DF2": 0.95, "r²SCAN+rVV10": 2.4, "RPBE": 1.31}, "work_function_of_the_upper_face_eV": 5.79, "energy_of_bending_the_sheet_alone_eV": 3.59}, "path": {"about": "From above to below, in rev-vdW-DF2, without the finer mesh. Energies count from the landing from above, and the images' include the smearing's entropy.", "steps": [{"minimum_eV": 0.0, "height_A": 2.09, "nearest_neighbours_A": {"S": [2.19, 2.22, 2.22], "Nb": [2.87, 2.87, 2.96]}}, {"hop": "climbed", "top_eV": 1.26, "images_height_A": [2.09, 1.94, 1.52, 1.39, 1.38, 1.36, 1.11, 0.65, 0.46], "images_eV": [0.0, 0.3, 0.51, 0.54, 0.78, 1.27, 1.14, 0.85, 0.57], "images_cell_moment_muB": [3.8, 3.6, 3.8, 3.1, 3.4, 3.5, 3.0, 1.5, 1.1]}, {"minimum_eV": 0.56, "height_A": 0.46, "nearest_neighbours_A": {"S": [2.2, 2.23, 2.27, 2.28], "Nb": [2.53, 2.95, 3.06]}}, {"hop": "climbed", "top_eV": 2.02, "images_height_A": [0.46, 0.06, -0.3, -0.55, -0.86, -1.1, -1.17, -1.21, -1.3], "images_eV": [0.57, 0.96, 1.79, 2.03, 1.71, 1.7, 1.87, 1.41, 0.91], "images_cell_moment_muB": [1.1, 1.1, 0.0, 0.9, 1.9, 1.7, 1.2, 1.4, 1.7], "its_dips_relaxed": [{"minimum_eV": 1.66, "height_A": -1.14, "nearest_neighbours_A": {"S": [2.2, 2.23, 2.27, 2.34], "Nb": [2.58, 2.77, 2.97]}}]}, {"minimum_eV": 0.91, "height_A": -1.3, "nearest_neighbours_A": {"S": [2.19, 2.26, 2.28, 2.32], "Nb": [2.58, 2.98, 3.03]}}, {"hop": "climbed", "top_eV": 1.27, "images_height_A": [-1.3, -1.9, -2.17, -2.18, -1.93, -2.06, -2.14], "images_eV": [0.91, 1.19, 1.01, 1.01, 1.26, 0.5, 0.0], "images_cell_moment_muB": [1.7, 3.2, 3.2, 2.9, 2.5, 3.5, 3.9], "its_dips_relaxed": [{"minimum_eV": 0.97, "height_A": -2.11, "nearest_neighbours_A": {"S": [2.17, 2.29, 2.31], "Nb": [2.52, 3.21]}}]}, {"minimum_eV": -0.01, "height_A": -2.14, "nearest_neighbours_A": {"S": [2.19, 2.22, 2.22], "Nb": [2.86, 2.86, 2.96]}}], "crosses_this_far_from_the_axis_A": 2.1, "higher_paths_tops_eV": [2.28, 2.32]}, "structures": {"about": "Cartesian positions in Å, from rev-vdW-DF2, of the guest and of 24 of the sheet's atoms about its way.", "cell": [[13.329, 0.0, 0.0], [-6.664, 11.543, 0.0], [0.0, 0.0, 17.0]], "empty": ["Nb -1.89 1.09 -0.05", "S 0.00 0.00 -1.00", "Nb -3.37 3.80 0.00", "S -1.65 2.89 1.57", "S -1.70 2.93 -1.62", "Nb 0.01 -2.19 -0.06", "S 1.67 -2.87 1.56", "S 1.69 -2.93 -1.63", "Nb 1.90 1.09 -0.06", "S 3.32 -0.01 1.56", "S 3.38 0.00 -1.63", "Nb 0.00 3.83 -0.02", "S 1.65 2.88 1.57", "S 1.69 2.93 -1.63", "Nb 3.33 -1.92 -0.03", "S -4.97 -2.87 1.56", "S -4.99 -2.88 -1.57", "Nb -4.98 1.02 0.00", "S -3.33 -0.01 1.57", "S -3.38 0.00 -1.62", "Nb -1.61 -4.82 0.00", "Nb -3.31 -1.92 -0.02", "S -1.67 -2.87 1.57", "S -1.69 -2.93 -1.63"], "landing_from_above": ["Cr -1.53 -0.88 2.10", "Nb -1.86 1.06 0.01", "S 0.12 0.07 1.01", "Nb -3.33 3.82 -0.08", "S -1.69 2.93 1.56", "S -1.64 2.85 -1.62", "Nb -0.02 -2.14 0.02", "S 1.69 -2.93 1.57", "S 1.65 -2.84 -1.63", "Nb 1.89 1.09 -0.12", "S 3.39 0.02 1.50", "S 3.35 -0.03 -1.69", "Nb 0.00 3.81 -0.06", "S 1.71 2.92 1.50", "S 1.65 2.91 -1.69", "Nb 3.30 -1.92 -0.06", "S -5.02 -2.90 1.55", "S -4.96 -2.87 -1.60", "Nb -5.03 0.99 -0.06", "S -3.48 0.07 1.65", "S -3.32 -0.01 -1.57", "Nb -1.65 -4.85 -0.06", "Nb -3.37 -1.94 0.03", "S -1.69 -3.05 1.65", "S -1.68 -2.87 -1.57"], "landing_from_below": ["Cr -1.53 -0.88 -2.16", "Nb -1.87 1.05 -0.08", "S 0.12 0.07 -1.07", "Nb -3.34 3.81 0.01", "S -1.64 2.85 1.56", "S -1.69 2.93 -1.63", "Nb -0.02 -2.14 -0.08", "S 1.65 -2.84 1.56", "S 1.69 -2.93 -1.63", "Nb 1.89 1.09 0.05", "S 3.36 -0.03 1.62", "S 3.38 0.02 -1.56", "Nb -0.01 3.82 -0.01", "S 1.65 2.92 1.62", "S 1.71 2.92 -1.56", "Nb 3.30 -1.91 -0.01", "S -4.97 -2.87 1.54", "S -5.03 -2.90 -1.62", "Nb -5.02 0.99 -0.01", "S -3.32 -0.02 1.51", "S -3.48 0.06 -1.72", "Nb -1.66 -4.84 -0.01", "Nb -3.37 -1.95 -0.10", "S -1.68 -2.87 1.51", "S -1.69 -3.05 -1.72"], "top_of_the_path": ["Cr -2.34 -0.26 -0.48", "Nb -2.56 2.29 -1.61", "S -0.21 0.18 -0.73", "Nb -3.65 3.96 0.55", "S -1.66 2.66 0.62", "S -0.92 3.22 -2.86", "Nb 0.05 -2.04 0.23", "S 1.71 -2.86 1.76", "S 1.58 -2.89 -1.42", "Nb 1.93 0.95 -0.19", "S 3.35 0.03 1.54", "S 3.49 -0.09 -1.65", "Nb 0.14 3.82 -0.58", "S 1.56 2.81 1.30", "S 1.95 2.81 -1.84", "Nb 3.33 -1.94 0.07", "S -5.25 -3.14 1.90", "S -4.88 -2.89 -1.23", "Nb -4.99 0.88 -0.05", "S -3.33 -0.08 1.50", "S -3.60 0.22 -2.21", "Nb -1.65 -4.85 0.15", "Nb -3.33 -2.33 0.73", "S -1.49 -3.10 1.98", "S -1.84 -2.57 -1.25"]}, "run_times": ["relaxation with rev-vdW-DF2 in our DFT code (3 atoms): 11 s on 8 vCPUs (AMD EPYC).", "starting structures, relaxed by the learned potential PET-MAD-S 1.6 (47 atoms): 49 s on 4 vCPUs (AMD EPYC).", "rev-vdW-DF2 relaxations in our DFT code, with searches for lower electronic states, 39 runs (47 to 48 atoms): 53 to 1,196 s each on 16 vCPUs (AMD EPYC, AMD EPYC 9755, Intel Xeon, Intel Xeon 6975P-C).", "a search for resting places and paths, by the learned potential PET-MAD-S 1.6 (48 atoms): 805 s on 8 vCPUs (Intel Xeon).", "rev-vdW-DF2 climbing elastic band in our DFT code, with a search for lower electronic states at its top, 13 runs (48 atoms): 553 to 4,372 s each on 16 vCPUs (AMD EPYC, Intel Xeon).", "single points in our DFT code, with searches for lower electronic states, by rev-vdW-DF2, r²SCAN+rVV10, RPBE, 5 runs (1 to 48 atoms): 72 to 806 s each on 16 vCPUs (AMD EPYC, Intel Xeon).", "single points in our DFT code, with searches for lower electronic states, by rev-vdW-DF2 (47 atoms): 463 s on 16 vCPUs (Intel Xeon).", "rev-vdW-DF2 relaxation of the solid metal in our DFT code (2 atoms): 17 s on 8 vCPUs (AMD EPYC)."]}